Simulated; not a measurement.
{"fragment": "CH3C(C)NC", "formula": "C4H3N", "face": "CoSi(100)", "about": "Part of a network of reactions for the thermal atomic layer deposition of CoSi on itself. The slab was cut from the crystal at rev-vdW-DF2's lattice (a = 4.419 Å), and is 7.5 Å thick, with its lowest 50% of atoms held and Co and Si outermost. In rev-vdW-DF2 it had the lowest surface energy, by only 1 to 3%, of 29 endings of 6 low-index faces that aren't polar, each in its smallest cell, at chemical potentials midway between those of the film's equilibria with its two neighbouring solids. In rev-vdW-DF2's tests of this slab with Cl, CO and an adatom, a finer k-mesh than the energies' moved an energy of adsorption by up to 0.008 eV (0.5%), a wider cell (where the site was the same) by 0.005 eV (0.3%), and more held layers by 0.01 eV (0.7%), where the percentages are of those energies' mean size. The clean slab has no moment in rev-vdW-DF2, but r²SCAN+rVV10 has a magnetic state that is 20 meV an atom lower, which isn't used.", "method": "Plane-wave PAW DFT. rev-vdW-DF2 made the structures and vibrations, from starts that learned potentials proposed, and r²SCAN+rVV10, optB88-vdW and RPBE are single points on those structures. optB88-vdW is close kin to rev-vdW-DF2, so their agreement shows little, and RPBE has no dispersion, so it binds large fragments too weakly. A star marks what is adsorbed. Each fragment is alone in its cell on a clean face, where a film that grows is crowded and rough. Energies are electronic, with no zero-point energy unless they say so. The slab is Co48Si48, with its lowest 48 atoms held, in a cell of 1.17 nm² by 25 Å, with a dipole correction. Its k-mesh is 2×2 shifted for structures and 3×3 for energies, which are extrapolated from a Gaussian smearing of 0.2 eV. Each energy had a search for lower electronic states. rev-vdW-DF2's also tested for a magnet, and the other methods have spin only where it found one. Free molecules and solids were relaxed in rev-vdW-DF2 too, in cells and meshes of their own, and each method has one cutoff for them and the slab. Atoms count as bonded within 1.22 times the sum of their covalent radii plus 0.1 Å, and hollows of different stacking aren't told apart. Wavenumbers are with the slab held still, so by the reduced mass the stretch of a bond to one of its atoms is too low, by up to about half where that atom is much the lighter.", "search": "The learned potential PET-MAD relaxed 112 starts, which were made by docking it at random sites. It then tried 96 changes to the lowest. Another learned potential relaxed 144 more starts. DFT relaxed 5 of the proposed structures.", "known_errors": ["Against 9 binding energies of H, O and small molecules on Ru, Rh and Ir, derived from measurements, the mean absolute error was 0.33 eV (29% of the mean size) in rev-vdW-DF2, 0.49 (43%) in r²SCAN+rVV10, 0.33 (29%) in optB88-vdW and 0.29 (25%) in RPBE. In rev-vdW-DF2, all of them were too strong. RPBE's error is mostly that of NH₃ and two alkanes, which it binds too weakly or not at all. In rev-vdW-DF2, 7 differences between them of over 0.2 eV (0.61 on average) were 25% off, and 100% had the right sign. So rev-vdW-DF2 missed our pass mark (0.2 eV and 25%, with differences under 50% off and 85% right in sign). Trends between faces are barely tested. No measured case had a halogen, a precursor or a large ligand, or was on Mo or a compound.", "A random 75 early fragments were searched again, about three times as hard and from another seed. In rev-vdW-DF2 that found a state over 0.1 eV lower (3% of a mean formation energy) in 6 of them, by at most 0.8 eV. The larger ones among them had had about 50 to 65 starts on PET-MAD, where later ones have 112."], "first_starts_that_became_something_else_on_PET-MAD": {"cyclo[C(CH3)CN(C)]*": 1, "cyclo[C(CH3)CCN]*": 1}, "formation_energy_eV": {"reaction": "4 CH4(g) + NH3(g) → CH3C(C)NC* + 8 H2(g)", "rev-vdW-DF2": 5.52, "r²SCAN+rVV10": 6.18, "optB88-vdW": 5.5, "RPBE": 7.04, "range": "1.54 eV, 25% of their mean size (0.68 eV without RPBE)", "signs": "agree"}, "in_rev-vdW-DF2": {"bonded": "C to 1 Co (×2); C to 2 Co and 1 Si", "bonds_to_the_slab_Å": {"C1–Co(s)": [1.79], "C3–Co(s)": [2.25], "C4–Si(s)": [1.83], "C4–Co(s)": [1.95, 1.96]}, "own_bonds_Å": {"C1–N2": 1.22, "N2–C3": 1.41, "C3–C4": 1.41, "C3–C5": 1.51, "C5–H6": 1.1, "C5–H7": 1.1, "C5–H8": 1.1}, "bader_charge_e": -1.37, "bader_charges_e": {"C1": 0.54, "N2": -1.34, "C3": 0.35, "C4": -1.04, "C5": 0.05, "H6": 0.01, "H7": 0.02, "H8": 0.02}, "work_function_eV": {"clean": 4.79, "with_it": 4.64}, "d_band_centre_of_the_bonded_atoms_when_clean_eV": -1.15, "largest_move_of_a_slab_atom_Å": 0.3, "wavenumbers_cm-1": "93 151 194 206 279 310 374 419 433 503 542 612 835 997 1009 1133 1344 1356 1419 1436 1789 2932 2997 3041", "poses_and_their_eV_above_it_on_the_structures_mesh": [["C to 1 Co (×2); C to 2 Co and 1 Si", 0.0], ["C to 1 Co (×2); C to 2 Co and 1 Si", 0.08], ["C to 1 Co; C to 1 Co and 2 Si", 0.25], ["C to 1 Co; C to 1 Co and 1 Si", 0.47]], "structure_Å": "C1 0.00 0.00 1.52; N2 -0.85 -0.60 2.15; C3 -2.04 -1.33 1.95; C4 -2.91 -0.95 0.91; C5 -2.47 -2.15 3.14; H6 -3.36 -2.74 2.89; H7 -1.66 -2.82 3.46; H8 -2.71 -1.49 3.99; Co(s) 0.94 0.59 0.11; Co(s) -2.00 -2.40 -0.02; Co(s) -2.67 0.10 -0.73; Si(s) -4.49 -1.40 0.11"}, "run_times": ["a search for a fragment's poses with the learned potential PET-MAD (104 atoms): 747 s on 16 vCPUs (AMD EPYC).", "relaxations with a learned potential, and not DFT (104 atoms): 23 s on one shared H100.", "rev-vdW-DF2 relaxation of a slab, 6 runs (96 to 104 atoms): 26 to 454 s each on 16 vCPUs (AMD EPYC, Intel Xeon).", "rev-vdW-DF2 single point on a slab, with a search for lower electronic states, 3 runs (96 to 104 atoms): 18 to 1,679 s each on 16 vCPUs (AMD EPYC, Intel Xeon).", "r²SCAN+rVV10 single point on a slab, with a search for lower electronic states, 2 runs (96 to 104 atoms): 173 to 601 s each on 16 vCPUs (AMD EPYC, Intel Xeon).", "optB88-vdW single point on a slab, with a search for lower electronic states, 2 runs (96 to 104 atoms): 42 to 149 s each on 16 vCPUs (AMD EPYC, Intel Xeon).", "RPBE single point on a slab, with a search for lower electronic states, 2 runs (96 to 104 atoms): 36 to 44 s each on 16 vCPUs (AMD EPYC).", "rev-vdW-DF2 force constants of an adsorbate by finite differences in the DFT code, 2 runs (104 atoms): 357 to 591 s each on 16 vCPUs (AMD EPYC, Intel Xeon)."]}